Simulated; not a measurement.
{"formula": "PbSb2Te4", "space_group": "R-3m", "property": "Seebeck coefficient against doping and temperature", "of": {"carriers": "electrons"}, "method": {"name": "Boltzmann equation at a constant relaxation time, on HSE06's bands with spin–orbit coupling, as our own script fitted them to its levels and r²SCAN's", "program": "The DFT code and BoltzTraP2 26.3.1", "known_error": "In our tests on five undoped semimetals at 300 K, it had the wrong sign in two, and missed the measured coefficients by 8 to 79 μV/K, while it gave another, Fe₂VAl, a false gap of about 1 eV. In later tests with the DFT code on ScAs and WSi₂, whose bands overlap by over 1 eV, it had the right signs, and missed their small coefficients by up to 7 μV/K. In our tests on 16 doped crystals with gaps under 1 eV in r²SCAN, it missed 66 measured coefficients by 20 μV/K in the median, and nine in ten by under 70."}, "notes": ["BoltzTraP2 interpolated the bands from 275 k-points that symmetry leaves distinct, and misses further points near the edges by about 3 meV.", "The undoped values hang on the gap, and the coefficient above all on the assumption that electrons and holes have the same relaxation time. At 300 K they hold only for a perfect crystal, since a real one's defects can outnumber so few carriers.", "Each mass is that of one parabolic band with as many electrons and the same conductivity or Seebeck coefficient. Those are of the electrons alone, and count the undoped crystal's own among them.", "The values without an axis are for grains of all orientations side by side.", "While one sign of carrier conducts, the coefficient depends on how the relaxation time changes with energy, and not on its length. The second set of values has scattering in proportion to the density of states, which in doped crystals missed measurements by more, nearly always falling short, and sometimes had the wrong sign.", "Doping only moves the Fermi level in the static crystal's bands, which is crude at 10²¹ per cm³. Phonon drag and polarons are left out, and whether the crystal can be so doped or so heated isn't calculated.", "The remaining notes are on the crystal's structure and ground state.", "Without spin–orbit coupling, the gap in r²SCAN+rVV10 of a compound of Pb, Bi or Po can be far wider than the real one, as it is in PbTe and Bi₂Te₃.", "With spin–orbit coupling a gap in r²SCAN+rVV10 is usually too narrow, so it needn't be nearer the real one than the gap without."], "caution": "Some of these results are doubtful; see the notes after them.", "values": {"net_doping_per_cm3": [1e+18, 1e+19, 1e+20, 1e+21], "seebeck_coefficient_microvolt_per_K": {"300 K": [-205, -95, -32, null], "600 K": [-97, -172, -87, null], "900 K": [-17, -132, -155, null]}, "seebeck_coefficient_with_scattering_by_density_of_states_microvolt_per_K": {"300 K": [-116, -7, -13, null], "600 K": [-82, -59, -15, null], "900 K": [-59, -67, -23, null]}, "seebeck_coefficient_by_axis_microvolt_per_K": {"a": {"300 K": [-206, -96, -30, null], "600 K": [-110, -172, -79, null], "900 K": [-35, -136, -139, null]}, "c": {"300 K": [-189, -67, -79, null], "600 K": [131, -173, -232, null], "900 K": [173, -66, -326, null]}}, "conductivity_over_relaxation_time_1e18_per_ohm_m_s": {"300 K": [0.33, 2.1, 10, null], "600 K": [0.55, 1.8, 10, null], "900 K": [1.7, 2.1, 9.5, null]}, "conductivity_over_relaxation_time_by_axis_1e18_per_ohm_m_s": {"a": {"300 K": [0.48, 3.1, 15, null], "600 K": [0.78, 2.6, 14, null], "900 K": [2.3, 3.0, 13, null]}, "c": {"300 K": [0.038, 0.2, 1.2, null], "600 K": [0.083, 0.17, 1.6, null], "900 K": [0.43, 0.41, 2.5, null]}}, "undoped_seebeck_coefficient_microvolt_per_K": {"300 K": -41, "600 K": -13, "900 K": 0}, "undoped_seebeck_coefficient_with_scattering_by_density_of_states_microvolt_per_K": {"300 K": -39, "600 K": -58, "900 K": -57}, "undoped_seebeck_coefficient_by_axis_microvolt_per_K": {"a": {"300 K": -48, "600 K": -29, "900 K": -19}, "c": {"300 K": 87, "600 K": 239, "900 K": 197}}, "undoped_conductivity_over_relaxation_time_1e18_per_ohm_m_s": {"300 K": 0.046, "600 K": 0.49, "900 K": 1.7}, "undoped_conductivity_over_relaxation_time_by_axis_1e18_per_ohm_m_s": {"a": {"300 K": 0.066, "600 K": 0.7, "900 K": 2.3}, "c": {"300 K": 0.0071, "600 K": 0.09, "900 K": 0.44}}, "undoped_carriers_of_each_sign_per_cm3": {"300 K": 6.9e+16, "600 K": 1.4e+18, "900 K": 7e+18}, "fermi_level_above_the_conduction_band_bottom_eV": {"300 K": [0.02, 0.12, 0.31, null], "600 K": [-0.02, 0.08, 0.29, null], "900 K": [-0.02, 0.04, 0.25, null]}, "conductivity_mass_in_electron_masses": {"300 K": [0.085, 0.13, 0.27, null], "600 K": [0.14, 0.16, 0.28, null], "900 K": [0.2, 0.21, 0.3, null]}, "seebeck_mass_in_electron_masses": {"300 K": [0.1, 0.16, 0.23, null], "600 K": [0.16, 0.19, 0.33, null], "900 K": [0.25, 0.27, 0.47, null]}, "highest_power_factor_over_relaxation_time_1e10_W_per_m_K2_s": {"300 K": 13, "600 K": 46, "900 K": 80}, "doping_at_that_power_factor_per_cm3": {"300 K": 3e+20, "600 K": 5e+20, "900 K": 6e+20}, "seebeck_coefficient_at_that_power_factor_microvolt_per_K": {"300 K": -69, "600 K": -114, "900 K": -136}, "with_a_coefficient_of_at_least_100_microvolt_per_K": {"highest_power_factor_over_relaxation_time_1e10_W_per_m_K2_s": {"300 K": 1.9}, "doping_at_that_power_factor_per_cm3": {"300 K": 8e+18}, "seebeck_coefficient_at_that_power_factor_microvolt_per_K": {"300 K": -101}}, "gap_of_these_bands_eV": 0.12}, "structure": {"cell": {"a": 4.363, "c": 42.3}, "sites": [["Pb", "3a", 0, 0, 0], ["Sb", "6c", 0, 0, 0.4265], ["Te", "6c", 0, 0, 0.132], ["Te", "6c", 0, 0, 0.2862]], "relaxed_in": "r²SCAN+rVV10", "starting_structure": "a calculated one from the Materials Project"}, "ground_state": {"method": "r²SCAN+rVV10", "program": "dft", "energy_above_hull_meV_per_atom": 7, "magnetic_order": "none"}, "notes_on_the_results": {"notes": ["The bands are r²SCAN's, corrected by a fit to HSE06's own levels at 53 k-points. Near the edges the fit misses a point that is left out of it by about 11 meV, on average.", "The bands have a gap of 0.12 eV, against next to no gap or overlap in r²SCAN with spin–orbit coupling. A narrow gap or an overlap can change much with the method, and these results with it. HSE06 was made self-consistent on a thin k-mesh, which can widen a narrow gap by about 0.05 eV.", "Within 0.3 eV of their bottom, the conduction bands have minima at the zone-boundary point k = (0, 0, 1.5) (one valley). Here k is in the reciprocal axes of the conventional cell. Valleys with a barrier of under 15 meV between them count as one.", "The undoped crystal's own electrons and holes change the coefficient by 10 μV/K or more up to 10¹⁹ per cm³ at 600 K and up to 10¹⁹ at 900 K, and the second set's often at heavier doping and lower temperature too. Those values hang on the gap, and on giving electrons and holes the same relaxation time.", "A null Seebeck coefficient at one doping is where the Fermi level would lie over 0.5 eV beyond the gap, which wasn't calculated.", "The highest power factor is sought among the dopings of 10¹⁷ to 10²¹ per cm³ that give the coefficient the carriers' own sign, and leave the Fermi level within 0.5 eV of the gap. At 300, 600 and 900 K it is still rising at one of those limits. At 300 K its coefficient is under 100 μV/K in size, so the carriers' own conduction of heat would leave a poor thermoelectric."]}, "run_times": {"this_property": ["r²SCAN single point, 2 runs (7 atoms): 6 s (49 k-points) and 10 s (196 k-points) on 4 vCPUs (AMD EPYC).", "r²SCAN single point with band energies, 2 runs (7 atoms, 98 k-points): 12 s (bands at 43 k-points) and 20 s (bands at 89 k-points) on 4 vCPUs (AMD EPYC).", "r²SCAN+SOC single point with band energies, 6 runs (7 atoms, 100 k-points): from 8 s (bands at 6 k-points) to 32 s (bands at 132 k-points) on 16 vCPUs (AMD EPYC), summing to 1.7 min.", "r²SCAN+SOC single point with band energies, 2 runs (7 atoms, 100 k-points, bands at 4 k-points): 15 to 17 s each on 4 vCPUs (AMD EPYC).", "Gaussian-process model of a hybrid's correction to the bands, 4 runs: 1 s each on 4 vCPUs (AMD EPYC), summing to 4 s.", "HSE06+SOC single point with band energies, 3 runs (7 atoms, 16 k-points, light settings): from 2.0 min (bands at 15 k-points) to 2.2 min (bands at 19 k-points) on 16 vCPUs (AMD EPYC), summing to 6.3 min.", "BoltzTraP2, band interpolation and Boltzmann transport (7 atoms, 7 bands, 275 irreducible k-points): 8 s on 4 vCPUs (AMD EPYC).", "BoltzTraP2, band interpolation and search for valleys (7 atoms, 7 bands, 275 irreducible k-points): 6 s on 4 vCPUs (AMD EPYC).", "Together these used 2.3 vCPU-hours."]}}